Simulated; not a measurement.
{"material": "amorphous Ga₄₅Sn₂₈In₂₇ oxide", "family": "amorphous oxide semiconductors", "design": {"base": "Ga", "second": "In", "second_percent": 27, "third": "Sn", "third_percent": 28, "fourth": null, "fourth_percent": 0}, "nominal_atomic_percent": {"Ga": 17.05, "In": 10.23, "O": 62.12, "Sn": 10.61}, "method": "One cell of this glass, which learned potentials quenched from the melt and DFT then relaxed. One cell's values scatter about the glass's. Springs kept the hot anions from pairing. So fast a quench leaves more disorder than a real glass has, and the composition may really crystallise or unmix. VASP then calculated the cells in r²SCAN+rVV10 at one k-point, without spin. A cell counts as relaxed if no force is over 0.15 eV/Å. A learned potential proposes how the ions follow a strain or a field, and directions in which it slides are pinned. That can leave one cell's modulus a fifth too high. The moduli are Voigt's averages, an upper bound. Neighbours are counted within 1.32 times the cation's usual distance to its three nearest anions, and their means are over the cations. The mean bond length averages each kind of bond's median. The formation energy is from the elements' crystals and molecules, whose runs had their own cutoff and k-meshes, with no correction. The electrons' responses are plain r²SCAN's. ε∞ is from our DFT code, by perturbation theory on a 3×3×3 mesh, with the cells as VASP had relaxed them. The ions' part of κ is VASP's, with Born charges from a finite field at one k-point. The spectrum is VASP's, of independent electrons on a 3×3×3 mesh, with the empty bands raised by HSE06's shift. Tauc's line is fitted where α is 30,000 to 200,000 per cm, and no gap is given where it ends well below the cells' lowest transitions. The index is at 633 nm, from our DFT code's ε∞, with that spectrum's dispersion.", "check_against_measurements": {"summary": "Against measurements on dense films and bulk glasses of oxides and oxynitrides, this method's mean error, and its root-mean-square error in a change, were: density 1% low and 5% (45 cases); Young's modulus 18% low and 21% (29 cases); index 1% high and 3% (34 cases); dielectric constant κ 3% low and 37% (76 cases); Tauc gap 13% low and 23% (31 cases, and 1 with no value). Over amorphous materials of all sorts, they were 1% high and 2% for 50 bond lengths, and 1% high and 13% for 53 coordination numbers. No formation energy or thermal conductivity was compared. Those cases had ε∞ from VASP's finite field at one k-point, so the index and κ with our DFT code's ε∞ haven't been compared with measurements.", "properties": {"density": {"bar": "met", "least_change_taken_as_resolved": "12%"}, "Young's modulus": {"bar": "missed, with an error in a change of 21% (23% among films), against a bar of 11% and 64% for predicting no change", "least_change_taken_as_resolved": "26%"}, "refractive index": {"bar": "missed, with an error in a change of 4.1% among films, against a bar of 3.5% and 19% for predicting no change", "least_change_taken_as_resolved": "7%"}, "dielectric constant κ": {"bar": "missed, with an error in a change of 37% (45% among films), against a bar of 15% and 90% for predicting no change", "least_change_taken_as_resolved": "57%"}, "mean bond length": {"bar": "missed, with an error in a change of 2.7% among films, against a bar of 2% and 22% for predicting no change", "least_change_taken_as_resolved": "4%"}, "mean coordination number": {"bar": "missed, with an error in a change of 13% (15% among films), against a bar of 10% and 69% for predicting no change", "least_change_taken_as_resolved": "17%"}}}, "atoms_in_the_cell": {"Ga": 17, "In": 11, "O": 62, "Sn": 10}, "density_g_per_cm3": 5.977, "mean_coordination": 5.132, "mean_bond_length_angstrom": 2.027, "formation_energy_ev_per_atom": -1.843, "static_dielectric_constant": 15.345, "refractive_index": 2.04, "electronic_dielectric_constant": 3.981, "hse06_gap_between_levels_at_gamma_ev": 2.762, "failures": ["It gave no elastic constants. They came out unstable, which this method's noise can cause."], "structure_from_the_learned_potential": {"cubic_cell_side_angstrom": 10.87, "positions_angstrom": {"Ga": [[3.317, 5.419, 10.674], [3.491, 8.045, 1.617], [7.887, 10.471, 10.841], [6.496, 1.48, 2.267], [5.242, 8.522, 10.357], [5.945, 7.892, 5.723], [0.859, 2.314, 3.44], [3.773, 2.814, 4.73], [2.979, 8.885, 5.212], [4.74, 3.361, 8.916], [4.214, 6.148, 3.77], [9.598, 4.556, 9.746], [3.769, 1.069, 2.078], [8.594, 5.38, 4.288], [9.202, 0.224, 2.602], [2.484, 9.214, 8.426], [2.901, 3.954, 2.074]], "In": [[10.614, 0.412, 8.578], [6.033, 4.679, 1.149], [8.858, 1.205, 5.592], [0.49, 8.897, 2.957], [7.749, 2.137, 8.593], [6.865, 8.053, 2.69], [7.11, 6.313, 8.138], [1.175, 7.612, 10.456], [1.205, 0.419, 5.828], [8.353, 7.262, 0.093], [3.162, 5.834, 7.336]], "O": [[5.298, 6.423, 6.857], [7.216, 0.443, 6.579], [7.079, 9.277, 4.529], [1.859, 6.057, 0.918], [0.51, 6.854, 3.483], [4.092, 9.622, 9.199], [7.574, 7.806, 6.672], [2.003, 7.444, 8.553], [0.556, 1.527, 10.299], [9.927, 5.113, 5.622], [5.187, 0.38, 3.186], [8.6, 7.194, 3.937], [3.402, 1.995, 9.206], [1.509, 4.802, 6.298], [8.731, 0.367, 9.403], [7.245, 6.264, 1.522], [2.414, 9.931, 6.792], [7.711, 0.974, 3.791], [8.104, 9.059, 1.157], [8.282, 3.366, 10.342], [1.852, 1.192, 2.247], [2.558, 7.147, 5.782], [5.045, 4.666, 10.219], [10.492, 4.207, 0.49], [2.585, 4.826, 9.071], [1.052, 1.92, 7.595], [8.045, 0.948, 1.248], [5.313, 2.165, 5.468], [1.317, 4.108, 2.993], [4.211, 5.33, 2.043], [6.619, 7.497, 9.736], [9.167, 2.527, 7.211], [2.649, 3.582, 0.348], [3.256, 7.668, 3.395], [5.221, 8.657, 1.435], [3.749, 7.286, 10.73], [7.255, 4.313, 4.799], [10.607, 8.014, 6.112], [7.103, 3.256, 2.138], [1.784, 9.899, 4.251], [10.501, 10.235, 1.485], [10.35, 7.135, 0.753], [10.632, 2.21, 5.025], [1.036, 9.813, 9.613], [9.406, 4.701, 2.749], [6.891, 4.222, 7.845], [4.228, 3.942, 7.27], [5.221, 1.637, 0.877], [3.303, 0.02, 0.561], [3.995, 2.757, 2.891], [8.931, 6.159, 9.256], [9.748, 9.933, 3.983], [10.124, 1.901, 2.485], [4.763, 9.364, 5.593], [6.211, 10.198, 10.249], [1.828, 8.87, 1.265], [5.825, 6.899, 4.153], [4.15, 4.667, 4.856], [5.825, 1.868, 8.959], [2.201, 1.982, 4.838], [0.07, 4.056, 8.657], [10.175, 10.684, 6.602]], "Sn": [[0.186, 5.567, 1.933], [0.649, 6.42, 5.456], [1.292, 0.036, 0.607], [5.836, 4.232, 6.1], [1.679, 3.005, 9.472], [8.9, 8.633, 5.355], [10.857, 3.5, 6.657], [5.996, 0.164, 5.048], [8.985, 3.126, 1.423], [4.674, 0.593, 10.032]]}}, "structure_relaxed_by_dft": {"cubic_cell_side_angstrom": 10.873, "positions_angstrom": {"Ga": [[3.33, 5.438, 10.688], [3.507, 8.093, 1.626], [7.896, 10.485, 10.845], [6.48, 1.491, 2.274], [5.252, 8.537, 10.364], [5.972, 7.917, 5.74], [0.86, 2.316, 3.433], [3.758, 2.827, 4.758], [2.974, 8.875, 5.181], [4.684, 3.375, 8.94], [4.225, 6.171, 3.779], [9.594, 4.544, 9.733], [3.764, 1.077, 2.078], [8.607, 5.398, 4.279], [9.204, 0.223, 2.599], [2.485, 9.205, 8.409], [2.917, 3.967, 2.092]], "In": [[10.605, 0.4, 8.561], [6.044, 4.693, 1.156], [8.838, 1.221, 5.59], [0.451, 8.866, 2.937], [7.715, 2.126, 8.559], [6.899, 8.063, 2.719], [7.122, 6.311, 8.142], [1.176, 7.621, 10.458], [1.162, 0.386, 5.793], [8.361, 7.272, 0.096], [3.168, 5.826, 7.335]], "O": [[5.313, 6.433, 6.87], [7.188, 0.507, 6.615], [7.097, 9.305, 4.58], [1.849, 6.053, 0.894], [0.536, 6.827, 3.474], [4.098, 9.635, 9.176], [7.604, 7.822, 6.706], [2.014, 7.422, 8.552], [0.538, 1.512, 10.307], [9.947, 5.084, 5.614], [5.178, 0.373, 3.192], [8.626, 7.231, 3.974], [3.363, 1.985, 9.22], [1.535, 4.765, 6.291], [8.732, 0.382, 9.401], [7.26, 6.277, 1.533], [2.386, 9.919, 6.767], [7.7, 0.979, 3.801], [8.111, 9.071, 1.168], [8.273, 3.358, 10.333], [1.848, 1.201, 2.227], [2.571, 7.127, 5.776], [5.06, 4.689, 10.226], [10.506, 4.189, 0.473], [2.629, 4.792, 9.074], [1.037, 1.87, 7.58], [8.042, 0.967, 1.25], [5.316, 2.173, 5.472], [1.316, 4.117, 3.0], [4.216, 5.357, 2.04], [6.634, 7.508, 9.737], [9.192, 2.507, 7.226], [2.657, 3.574, 0.364], [3.273, 7.707, 3.41], [5.255, 8.657, 1.453], [3.748, 7.316, 10.739], [7.26, 4.327, 4.788], [10.65, 7.989, 6.112], [7.104, 3.264, 2.143], [1.753, 9.888, 4.226], [10.49, 10.238, 1.462], [10.351, 7.145, 0.771], [10.629, 2.181, 5.023], [1.028, 9.802, 9.599], [9.403, 4.696, 2.732], [6.94, 4.223, 7.819], [4.239, 3.939, 7.263], [5.201, 1.655, 0.875], [3.305, 10.864, 0.558], [4.008, 2.766, 2.913], [8.942, 6.162, 9.262], [9.754, 9.93, 3.97], [10.125, 1.904, 2.48], [4.758, 9.381, 5.602], [6.204, 10.228, 10.278], [1.817, 8.868, 1.268], [5.845, 6.915, 4.166], [4.156, 4.684, 4.862], [5.796, 1.892, 8.977], [2.194, 1.964, 4.838], [0.087, 4.05, 8.651], [10.101, 10.623, 6.577]], "Sn": [[0.182, 5.554, 1.921], [0.666, 6.388, 5.448], [1.289, 0.026, 0.606], [5.849, 4.241, 6.099], [1.657, 3.004, 9.517], [8.941, 8.684, 5.416], [0.007, 3.473, 6.653], [5.985, 0.176, 5.064], [8.979, 3.11, 1.406], [4.659, 0.599, 10.031]]}}, "run_times": ["r²SCAN response to a field in our DFT code, 4 runs (100 to 103 atoms): 29 to 33 s each on one H100."]}